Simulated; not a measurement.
{"formula": "RbKNaBi", "space_group": "P6_3mc", "property": "relaxed structure and formation energy", "method": {"name": "r²SCAN+rVV10", "program": "dft"}, "notes": ["A learned potential took the relaxation's first steps, and DFT finished it. No distortion of lower symmetry was looked for, except any that an order of spins or orbitals brings, so the crystal may be unstable against one.", "The hull is built from a list of measured and predicted phases of these elements, in the same method. Most of those were relaxed by a learned potential and then loosely by DFT, which in a few left the potential's cell as it was.", "Without spin–orbit coupling, which lowers free atoms of Tl, Pb, Bi and Po, the cohesive energy is too high.", "The formation energy is relative to bcc Rb, bcc K, bcc Na and rhombohedral Bi.", "Our list of phases has no other structure of this formula, so none was compared.", "Without spin–orbit coupling, the gap in r²SCAN+rVV10 of a compound of Pb, Bi or Po can be far wider than the real one, as it is in PbTe and Bi₂Te₃.", "With spin–orbit coupling a gap in r²SCAN+rVV10 is usually too narrow, so it needn't be nearer the real one than the gap without."], "caution": "Some of these results are doubtful; see the notes after them.", "structure": {"cell": {"a": 5.735, "c": 11.432}, "sites": [["Rb", "2b", "1/3", "2/3", 0], ["K", "2b", "1/3", "2/3", 0.3282], ["Na", "2a", 0, 0, 0.1701], ["Bi", "2b", "1/3", "2/3", 0.6665]], "relaxed_in": "r²SCAN+rVV10", "before_relaxation": {"source": "a calculated one from the Open Quantum Materials Database", "space_group": "P6_3mc", "cell": {"a": 5.761, "c": 11.66}, "sites": [["Rb", "2b", "1/3", "2/3", 0], ["K", "2b", "1/3", "2/3", 0.3274], ["Na", "2a", 0, 0, 0.169], ["Bi", "2b", "1/3", "2/3", 0.667]]}}, "values": {"formation_energy_eV_per_atom": -0.512, "energy_above_hull_meV_per_atom": 6, "cohesive_energy_eV_per_atom": 1.87, "band_gap_eV": 0.32, "gap_is_direct": true, "least_direct_gap_eV": 0.32, "density_g_per_cm3": 3.64, "volume_Å3_per_atom": 40.7, "magnetic_order": "none", "formation_energy_with_spin_orbit_eV_per_atom": -0.504, "band_gap_with_spin_orbit_eV": 0.0, "states_at_fermi_level_with_spin_orbit_per_eV_per_atom": null, "dimensions_of_bonding": 3, "is_polar": true, "nearest_neighbours_Å": {"Na–Bi": 3.31, "Rb–K": 3.75}, "neighbours": {"Rb": "4 K (1 at 3.75 and 3 at 3.85 Å), 4 Bi (1 at 3.81 and 3 at 3.82 Å) and 3 Na at 3.84 Å", "K": "4 Rb (1 at 3.75 and 3 at 3.85 Å), 3 Na at 3.77 Å and 4 Bi (3 at 3.79 and 1 at 3.87 Å)", "Na": "3 Bi at 3.31 Å, 3 K at 3.77 Å and 3 Rb at 3.84 Å", "Bi": "3 Na at 3.31 Å, 4 K (3 at 3.79 and 1 at 3.87 Å) and 4 Rb (1 at 3.81 and 3 at 3.82 Å)"}, "lowest_mixture_of_other_formulas": [{"formula": "KNa2Bi", "space_group": "Fm-3m", "share_of_atoms": 0.333, "formation_energy_eV_per_atom": -0.53, "structure_is_from": "the Materials Project"}, {"formula": "RbK2Bi", "space_group": "Fm-3m", "share_of_atoms": 0.333, "formation_energy_eV_per_atom": -0.521, "structure_is_from": "the Materials Project"}, {"formula": "Rb2NaBi", "space_group": "P6_3/mmc", "share_of_atoms": 0.333, "formation_energy_eV_per_atom": -0.506, "structure_is_from": "OQMD"}], "energy_above_that_mixture_meV_per_atom": 6}, "notes_on_the_results": {"notes": ["The values with spin–orbit coupling rest on a further run, with no atom moved. All the others leave it out. Its states at the Fermi level have no value with spin–orbit coupling, since the mesh of k-points doesn't resolve so few.", "With a gap as narrow as this crystal's, r²SCAN+rVV10 can put the wrong valley lowest, as it does in Ge.", "No moments survive from a start with parallel spins.", "The band gap is direct, at Γ.", "With spin–orbit coupling it has no gap, as the valence and conduction bands touch."], "on_the_method": {"known_error": "On compounds with a large volume per atom in our tests, it missed measured formation enthalpies by 0.06 eV per atom and volumes by 1.7% on average. Its competing phases and elements may have used any of our builds. Put on one zero, their energies agreed within 0.13 meV per atom in nine of ten, but about one magnetic run in fifty ended in another state."}}, "run_times": {"relaxation_and_ground_state": ["The learned potential PET-MAD, first guess at the structure, which DFT may not use (8 atoms): 8 s on 4 vCPUs (AMD EPYC).", "r²SCAN+rVV10 single point, 4 runs (8 atoms): from 6 s (75 k-points) to 16 s (75 k-points, spin-polarised, light settings) on 4 vCPUs (Intel Xeon), summing to 44 s.", "r²SCAN+rVV10 relaxation (8 atoms, 75 k-points, 6 steps): 19 s on 4 vCPUs (Intel Xeon).", "r²SCAN+rVV10 relaxation (8 atoms, 196 k-points, 4 steps): 14 s on 16 vCPUs (Intel Xeon).", "r²SCAN+rVV10 single point with band energies (8 atoms, 108 k-points, bands at 60 k-points): 17 s on 16 vCPUs (Intel Xeon).", "r²SCAN+rVV10 single point with band energies (8 atoms, 108 k-points, bands at 3 k-points): 17 s on 4 vCPUs (Intel Xeon).", "r²SCAN+rVV10+SOC single point with band energies, 2 runs (8 atoms, 75 k-points): 5 s (with a search for the band edges over many further k-points) and 19 s (bands at 9 k-points) on 16 vCPUs.", "r²SCAN+rVV10+SOC single point with density of states (8 atoms, 75 k-points, 600-point k-mesh for the density of states): 79 s on 16 vCPUs (Intel Xeon).", "Together these used 42 vCPU-minutes."]}}